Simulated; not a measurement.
{"material": "amorphous Hf₀.₆Zr₀.₄O₂ on GaN", "family": "amorphous insulators on GaN and silicon carbide", "design": {"channel": "GaN", "host": "Hf", "guest": "Zr", "share": 0.4, "nitrogen": 0}, "what": "one periodic stack of amorphous Hf₀.₆Zr₀.₄O₂ and GaN(0001), with two interfaces", "formula": "Ga120Hf21Zr14H18N120O79", "method": "Quenched from the melt with the learned potential PET-MAD, and partly relaxed in r²SCAN with the channel's inner planes held. The barriers use this stack's line-up, HSE06 edges for the channel, and dielectric-dependent PBE0 edges for the vibrating glass. The channel is two mirrored halves, whose backs are capped with hydrogen and face each other across a gap.", "check_against_measurements": {"summary": "Barriers for holes were compared with 18 photoemission values from three groups, mostly of simple oxides on GaN. A change of insulator within one group's values was 0.63 eV off, against 1.03 eV for predicting no change, but among the metal oxides alone it was hardly better than predicting no change. Barriers for electrons failed the same check (1.6 eV off, no better than no change), and oxynitrides, the interface's own dipole and the other properties are unchecked.", "properties": {"barrier for holes": {"bar": "missed, with an error in a change of 0.63 eV, where 0.5 was allowed and predicting no change gives 1.03", "least_change_taken_as_resolved": "0.65 eV"}}, "failed": {"barrier for electrons": "an error in a change of 1.63 eV, against a bar of 0.50 and 1.60 for predicting no change"}}, "known_limit": "Against 12 measured cases on GaN and SiC, ten of this method's conduction edges were within about 0.8 eV, as often high as low. MgO's was about 3 eV too low, and that of an oxide of Al and Ti 1.5 eV too high. So a change in the barrier for electrons between insulators was no better than predicting none.", "caveats": ["By our own rule, a cell is partly crystallised if its cations' strongest Bragg peak is over half a perfect crystal's. Glassy ones have 0.15 to 0.4 of it, and some lie between.", "The hybrid's gaps of these glasses can miss those of real films by about 2 eV either way. Silica's is 9.9 eV against a measured 8.9 (Afanas'ev and Stesmans, 2000), and MgO's barriers on GaN are 2.3 eV for holes and 0.1 for electrons, against a measured 1.2 and 2.8 (Supardan and colleagues, 2019)."], "against_photoemission": "This very pair wasn't compared. In the check's HfO₂ on GaN, the barrier for holes is 0.31 eV above the median of 2 series of measurements (whose values span 1.3 eV). This design may miss by another amount.", "quench_ps": 13.8, "partly_crystallised": false, "strongest_bragg_peak_of_the_cations": 0.364, "barriers_ev": {"electrons": 1.591, "holes": 1.052}, "r2scan_gap_at_one_k_point_ev": 2.243, "largest_force_left_ev_angstrom": 0.068, "structure_from_learned_potential": {"lattice_angstrom": [[9.567, 5.524, 0.0], [-9.567, 5.524, 0.0], [0.0, 0.0, 44.436]], "sites_fractional": [["Ga", 0.997, 0.4949, 0.6296], ["Ga", 0.1669, 0.8289, 0.6319], ["Ga", 0.0005, 0.994, 0.6321], ["Ga", 0.1691, 0.3296, 0.6332], ["Ga", 0.332, 0.6617, 0.6301], ["Ga", 0.3339, 0.1612, 0.6318], ["Ga", 0.4981, 0.4956, 0.6304], ["Ga", 0.6674, 0.8271, 0.6311], ["Ga", 0.5007, 0.9931, 0.6303], ["Ga", 0.6654, 0.3277, 0.6294], ["Ga", 0.8309, 0.6584, 0.6313], ["Ga", 0.8371, 0.1626, 0.63], ["N", 0.1661, 0.6639, 0.6164], ["N", 0.334, 0.9946, 0.6174], ["N", 0.1659, 0.1608, 0.6176], ["N", 0.33, 0.4951, 0.6166], ["N", 0.5012, 0.8271, 0.6165], ["N", 0.4985, 0.3271, 0.6165], ["N", 0.6661, 0.6614, 0.6166], ["N", 0.8346, 0.9943, 0.6173], ["N", 0.6685, 0.1612, 0.6165], ["N", 0.8306, 0.4946, 0.6158], ["N", 0.9991, 0.8275, 0.6178], ["N", 0.0029, 0.3296, 0.6172], ["Ga", 0.1668, 0.6669, 0.5728], ["Ga", 0.3334, 0.9994, 0.5732], ["Ga", 0.1665, 0.1661, 0.5735], ["Ga", 0.3325, 0.499, 0.5729], ["Ga", 0.5003, 0.8325, 0.5727], ["Ga", 0.4996, 0.3325, 0.5728], ["Ga", 0.6665, 0.6658, 0.5729], ["Ga", 0.8337, 0.999, 0.573], ["Ga", 0.667, 0.1659, 0.5726], ["Ga", 0.833, 0.4997, 0.5724], ["Ga", 1.0, 0.8327, 0.5734], ["Ga", 0.0011, 0.3331, 0.5731], ["N", 0.0, 0.5, 0.5586], ["N", 0.1667, 0.8333, 0.5586], ["N", 0.0, 0.0, 0.5586], ["N", 0.1667, 0.3333, 0.5586], ["N", 0.3333, 0.6667, 0.5586], ["N", 0.3333, 0.1667, 0.5586], ["N", 0.5, 0.5, 0.5586], ["N", 0.6667, 0.8333, 0.5586], ["N", 0.5, 0.0, 0.5586], ["N", 0.6667, 0.3333, 0.5586], ["N", 0.8333, 0.6667, 0.5586], ["N", 0.8333, 0.1667, 0.5586], ["Ga", 0.0, 0.5, 0.5145], ["Ga", 0.1667, 0.8333, 0.5145], ["Ga", 0.0, 0.0, 0.5145], ["Ga", 0.1667, 0.3333, 0.5145], ["Ga", 0.3333, 0.6667, 0.5145], ["Ga", 0.3333, 0.1667, 0.5145], ["Ga", 0.5, 0.5, 0.5145], ["Ga", 0.6667, 0.8333, 0.5145], ["Ga", 0.5, 0.0, 0.5145], ["Ga", 0.6667, 0.3333, 0.5145], ["Ga", 0.8333, 0.6667, 0.5145], ["Ga", 0.8333, 0.1667, 0.5145], ["N", 0.1667, 0.6667, 0.5001], ["N", 0.3333, 1.0, 0.5001], ["N", 0.1667, 0.1667, 0.5001], ["N", 0.3333, 0.5, 0.5001], ["N", 0.5, 0.8333, 0.5001], ["N", 0.5, 0.3333, 0.5001], ["N", 0.6667, 0.6667, 0.5001], ["N", 0.8333, 1.0, 0.5001], ["N", 0.6667, 0.1667, 0.5001], ["N", 0.8333, 0.5, 0.5001], ["N", 0.0, 0.8333, 0.5001], ["N", 1.0, 0.3333, 0.5001], ["Ga", 0.1667, 0.6667, 0.4561], ["Ga", 0.3333, 1.0, 0.4561], ["Ga", 0.1667, 0.1667, 0.4561], ["Ga", 0.3333, 0.5, 0.4561], ["Ga", 0.5, 0.8333, 0.4561], ["Ga", 0.5, 0.3333, 0.4561], ["Ga", 0.6667, 0.6667, 0.4561], ["Ga", 0.8333, 1.0, 0.4561], ["Ga", 0.6667, 0.1667, 0.4561], ["Ga", 0.8333, 0.5, 0.4561], ["Ga", 0.0, 0.8333, 0.4561], ["Ga", 1.0, 0.3333, 0.4561], ["N", 0.0, 0.5, 0.4417], ["N", 0.1667, 0.8333, 0.4417], ["N", 0.0, 0.0, 0.4417], ["N", 0.1667, 0.3333, 0.4417], ["N", 0.3333, 0.6667, 0.4417], ["N", 0.3333, 0.1667, 0.4417], ["N", 0.5, 0.5, 0.4417], ["N", 0.6667, 0.8333, 0.4417], ["N", 0.5, 0.0, 0.4417], ["N", 0.6667, 0.3333, 0.4417], ["N", 0.8333, 0.6667, 0.4417], ["N", 0.8333, 0.1667, 0.4417], ["Ga", 0.0, 0.5, 0.3976], ["Ga", 0.1667, 0.8333, 0.3976], ["Ga", 0.0, 0.0, 0.3976], ["Ga", 0.1667, 0.3333, 0.3976], ["Ga", 0.3333, 0.6667, 0.3976], ["Ga", 0.3333, 0.1667, 0.3976], ["Ga", 0.5, 0.5, 0.3976], ["Ga", 0.6667, 0.8333, 0.3976], ["Ga", 0.5, 0.0, 0.3976], ["Ga", 0.6667, 0.3333, 0.3976], ["Ga", 0.8333, 0.6667, 0.3976], ["Ga", 0.8333, 0.1667, 0.3976], ["N", 0.1667, 0.6667, 0.3832], ["N", 0.3333, 1.0, 0.3832], ["N", 0.1667, 0.1667, 0.3832], ["N", 0.3333, 0.5, 0.3832], ["N", 0.5, 0.8333, 0.3832], ["N", 0.5, 0.3333, 0.3832], ["N", 0.6667, 0.6667, 0.3832], ["N", 0.8333, 1.0, 0.3832], ["N", 0.6667, 0.1667, 0.3832], ["N", 0.8333, 0.5, 0.3832], ["N", 0.0, 0.8333, 0.3832], ["N", 1.0, 0.3333, 0.3832], ["H", 0.3333, 1.0, 0.3603], ["H", 0.1667, 0.1667, 0.3603], ["H", 0.3333, 0.5, 0.3603], ["H", 0.5, 0.8333, 0.3603], ["H", 0.6667, 0.6667, 0.3603], ["H", 0.6667, 0.1667, 0.3603], ["H", 0.8333, 0.5, 0.3603], ["H", 0.0, 0.8333, 0.3603], ["H", 1.0, 0.3333, 0.3603], ["Ga", 0.9984, 0.5038, 0.9989], ["Ga", 0.1687, 0.8373, 0.9998], ["Ga", 0.9979, 0.9993, 0.9998], ["Ga", 0.163, 0.3343, 0.9994], ["Ga", 0.3316, 0.6699, 0.9979], ["Ga", 0.3297, 0.1699, 0.9989], ["Ga", 0.497, 0.4999, 0.9991], ["Ga", 0.6649, 0.8369, 0.0007], ["Ga", 0.4988, 0.0025, 0.0005], ["Ga", 0.6664, 0.3344, 0.9999], ["Ga", 0.8306, 0.6666, 0.0002], ["Ga", 0.8353, 0.1679, 0.0046], ["N", 0.1654, 0.669, 0.0137], ["N", 0.3338, 0.0055, 0.0142], ["N", 0.1624, 0.1677, 0.0142], ["N", 0.331, 0.5021, 0.0129], ["N", 0.4979, 0.8345, 0.0144], ["N", 0.4976, 0.3335, 0.014], ["N", 0.6628, 0.6676, 0.0138], ["N", 0.8336, 0.9989, 0.0157], ["N", 0.666, 0.168, 0.0149], ["N", 0.8326, 0.5022, 0.0144], ["N", 0.9991, 0.8323, 0.014], ["N", 0.0012, 0.3388, 0.0151], ["Ga", 0.1667, 0.6669, 0.0578], ["Ga", 0.3335, 0.0011, 0.0582], ["Ga", 0.1661, 0.1668, 0.0581], ["Ga", 0.3333, 0.5008, 0.0576], ["Ga", 0.4995, 0.8331, 0.0582], ["Ga", 0.4994, 0.3332, 0.058], ["Ga", 0.666, 0.6665, 0.0581], ["Ga", 0.8337, 0.999, 0.0592], ["Ga", 0.6658, 0.1669, 0.0588], ["Ga", 0.8337, 0.5004, 0.0582], ["Ga", 1.0, 0.833, 0.0581], ["Ga", 0.0014, 0.3352, 0.0588], ["N", 0.0, 0.5, 0.0729], ["N", 0.1667, 0.8333, 0.0729], ["N", 0.0, 0.0, 0.0729], ["N", 0.1667, 0.3333, 0.0729], ["N", 0.3333, 0.6667, 0.0729], ["N", 0.3333, 0.1667, 0.0729], ["N", 0.5, 0.5, 0.0729], ["N", 0.6667, 0.8333, 0.0729], ["N", 0.5, 0.0, 0.0729], ["N", 0.6667, 0.3333, 0.0729], ["N", 0.8333, 0.6667, 0.0729], ["N", 0.8333, 0.1667, 0.0729], ["Ga", 0.0, 0.5, 0.1169], ["Ga", 0.1667, 0.8333, 0.1169], ["Ga", 0.0, 0.0, 0.1169], ["Ga", 0.1667, 0.3333, 0.1169], ["Ga", 0.3333, 0.6667, 0.1169], ["Ga", 0.3333, 0.1667, 0.1169], ["Ga", 0.5, 0.5, 0.1169], ["Ga", 0.6667, 0.8333, 0.1169], ["Ga", 0.5, 0.0, 0.1169], ["Ga", 0.6667, 0.3333, 0.1169], ["Ga", 0.8333, 0.6667, 0.1169], ["Ga", 0.8333, 0.1667, 0.1169], ["N", 0.1667, 0.6667, 0.1313], ["N", 0.3333, 1.0, 0.1313], ["N", 0.1667, 0.1667, 0.1313], ["N", 0.3333, 0.5, 0.1313], ["N", 0.5, 0.8333, 0.1313], ["N", 0.5, 0.3333, 0.1313], ["N", 0.6667, 0.6667, 0.1313], ["N", 0.8333, 1.0, 0.1313], ["N", 0.6667, 0.1667, 0.1313], ["N", 0.8333, 0.5, 0.1313], ["N", 0.0, 0.8333, 0.1313], ["N", 1.0, 0.3333, 0.1313], ["Ga", 0.1667, 0.6667, 0.1753], ["Ga", 0.3333, 1.0, 0.1753], ["Ga", 0.1667, 0.1667, 0.1753], ["Ga", 0.3333, 0.5, 0.1753], ["Ga", 0.5, 0.8333, 0.1753], ["Ga", 0.5, 0.3333, 0.1753], ["Ga", 0.6667, 0.6667, 0.1753], ["Ga", 0.8333, 1.0, 0.1753], ["Ga", 0.6667, 0.1667, 0.1753], ["Ga", 0.8333, 0.5, 0.1753], ["Ga", 0.0, 0.8333, 0.1753], ["Ga", 1.0, 0.3333, 0.1753], ["N", 0.0, 0.5, 0.1897], ["N", 0.1667, 0.8333, 0.1897], ["N", 0.0, 0.0, 0.1897], ["N", 0.1667, 0.3333, 0.1897], ["N", 0.3333, 0.6667, 0.1897], ["N", 0.3333, 0.1667, 0.1897], ["N", 0.5, 0.5, 0.1897], ["N", 0.6667, 0.8333, 0.1897], ["N", 0.5, 0.0, 0.1897], ["N", 0.6667, 0.3333, 0.1897], ["N", 0.8333, 0.6667, 0.1897], ["N", 0.8333, 0.1667, 0.1897], ["Ga", 0.0, 0.5, 0.2338], ["Ga", 0.1667, 0.8333, 0.2338], ["Ga", 0.0, 0.0, 0.2338], ["Ga", 0.1667, 0.3333, 0.2338], ["Ga", 0.3333, 0.6667, 0.2338], ["Ga", 0.3333, 0.1667, 0.2338], ["Ga", 0.5, 0.5, 0.2338], ["Ga", 0.6667, 0.8333, 0.2338], ["Ga", 0.5, 0.0, 0.2338], ["Ga", 0.6667, 0.3333, 0.2338], ["Ga", 0.8333, 0.6667, 0.2338], ["Ga", 0.8333, 0.1667, 0.2338], ["N", 0.1667, 0.6667, 0.2482], ["N", 0.3333, 1.0, 0.2482], ["N", 0.1667, 0.1667, 0.2482], ["N", 0.3333, 0.5, 0.2482], ["N", 0.5, 0.8333, 0.2482], ["N", 0.5, 0.3333, 0.2482], ["N", 0.6667, 0.6667, 0.2482], ["N", 0.8333, 1.0, 0.2482], ["N", 0.6667, 0.1667, 0.2482], ["N", 0.8333, 0.5, 0.2482], ["N", 0.0, 0.8333, 0.2482], ["N", 1.0, 0.3333, 0.2482], ["H", 0.3333, 1.0, 0.2712], ["H", 0.1667, 0.1667, 0.2712], ["H", 0.3333, 0.5, 0.2712], ["H", 0.5, 0.8333, 0.2712], ["H", 0.6667, 0.6667, 0.2712], ["H", 0.6667, 0.1667, 0.2712], ["H", 0.8333, 0.5, 0.2712], ["H", 0.0, 0.8333, 0.2712], ["H", 1.0, 0.3333, 0.2712], ["O", 0.1469, 0.4981, 0.7231], ["O", 0.7705, 0.3652, 0.8322], ["Hf", 0.9267, 0.6948, 0.7626], ["O", 0.4867, 0.5569, 0.8416], ["Zr", 0.3323, 0.8351, 0.9303], ["O", 0.1695, 0.8283, 0.6745], ["O", 0.6742, 0.3498, 0.9591], ["Hf", 0.4918, 0.7173, 0.8167], ["O", 0.6739, 0.3146, 0.6712], ["O", 0.2217, 0.3349, 0.8398], ["Zr", 0.9824, 0.0817, 0.8815], ["O", 0.7921, 0.3189, 0.7216], ["O", 0.464, 0.8721, 0.8354], ["O", 0.3708, 0.7481, 0.7816], ["Zr", 0.7723, 0.0585, 0.7642], ["O", 0.9727, 0.5918, 0.7243], ["O", 0.8578, 0.2642, 0.7835], ["O", 0.3675, 0.429, 0.7366], ["O", 0.1508, 0.3358, 0.9566], ["Hf", 0.5727, 0.52, 0.7565], ["Hf", 0.1876, 0.9864, 0.7039], ["O", 0.1262, 0.8053, 0.8423], ["O", 0.292, 0.1756, 0.9579], ["O", 0.8184, 0.1003, 0.8562], ["Zr", 0.3193, 0.5765, 0.7513], ["O", 0.8065, 0.9821, 0.9074], ["Hf", 0.4613, 0.1906, 0.8791], ["O", 0.8012, 0.6623, 0.9583], ["O", 0.9204, 0.0614, 0.7917], ["Zr", 0.0115, 0.1608, 0.7027], ["O", 0.7467, 0.6753, 0.7845], ["O", 0.9867, 0.8787, 0.9029], ["O", 0.6684, 0.81, 0.8468], ["O", 0.3387, 0.1503, 0.8431], ["Hf", 0.4056, 0.3582, 0.8228], ["O", 0.7871, 0.5342, 0.8949], ["Hf", 0.6602, 0.5938, 0.8667], ["O", 0.8408, 0.7073, 0.8466], ["O", 0.1771, 0.1542, 0.7191], ["Zr", 0.6917, 0.3055, 0.7937], ["O", 0.4706, 0.4722, 0.6703], ["O", 0.3296, 0.767, 0.726], ["O", 0.3374, 0.03, 0.9068], ["Hf", 0.6148, 0.9576, 0.8648], ["O", 0.9916, 0.9684, 0.9582], ["Hf", 0.1677, 0.0062, 0.9315], ["O", 0.554, 0.382, 0.8532], ["Zr", 0.1743, 0.0125, 0.8161], ["O", 0.6052, 0.1425, 0.8667], ["Zr", 0.9967, 0.6876, 0.8785], ["O", 0.8447, 0.1575, 0.6728], ["Hf", 0.9715, 0.4221, 0.7522], ["O", 0.5338, 0.3614, 0.7872], ["O", 0.6045, 0.9973, 0.7266], ["O", 0.0056, 0.863, 0.7911], ["Zr", 0.8402, 0.2959, 0.8661], ["O", 0.0672, 0.6357, 0.7808], ["O", 0.3304, 0.6972, 0.9573], ["Hf", 0.9737, 0.3288, 0.937], ["O", 0.0119, 0.0083, 0.8419], ["O", 0.3257, 0.1478, 0.6735], ["Hf", 0.6863, 0.1571, 0.6936], ["O", 0.5663, 0.3872, 0.7203], ["O", 0.5282, 0.9888, 0.6713], ["O", 0.8504, 0.1651, 0.9629], ["O", 0.7806, 0.2278, 0.9131], ["O", 0.8143, 0.6433, 0.6728], ["Hf", 0.3162, 0.3522, 0.9302], ["Hf", 0.1463, 0.6449, 0.6957], ["O", 0.0034, 0.3366, 0.8363], ["O", 0.1648, 0.7456, 0.9034], ["O", 0.4882, 0.4807, 0.957], ["O", 0.8055, 0.4704, 0.7669], ["O", 0.4413, 0.5487, 0.7864], ["O", 0.525, 0.9044, 0.9054], ["O", 0.2983, 0.4756, 0.9004], ["Hf", 0.7689, 0.48, 0.7034], ["O", 0.6651, 0.8685, 0.7895], ["Hf", 0.2137, 0.738, 0.8124], ["O", 0.1431, 0.427, 0.7771], ["Hf", 0.6616, 0.4833, 0.9337], ["O", 0.6702, 0.8163, 0.6733], ["O", 0.9916, 0.977, 0.6752], ["Hf", 0.6811, 0.0373, 0.9361], ["O", 0.6889, 0.8723, 0.9589], ["O", 0.342, 0.0217, 0.7304], ["O", 0.0204, 0.2849, 0.8934], ["O", 0.9932, 0.5101, 0.6702], ["Hf", 0.0713, 0.2614, 0.8043], ["Hf", 0.8145, 0.8258, 0.933], ["O", 0.8354, 0.9699, 0.7256], ["O", 0.4844, 0.3417, 0.9093], ["Zr", 0.8269, 0.813, 0.7019], ["Zr", 0.419, 0.9428, 0.7589], ["O", 0.272, 0.6154, 0.8341], ["O", 0.5972, 0.0952, 0.7786], ["O", 0.5268, 0.6897, 0.73], ["O", 0.172, 0.165, 0.9048], ["O", 0.2209, 0.1946, 0.7962], ["O", 0.7563, 0.6374, 0.7292], ["O", 0.9506, 0.2274, 0.737], ["O", 0.9911, 0.4886, 0.9575], ["O", 0.1681, 0.3049, 0.6746], ["Zr", 0.8297, 0.8536, 0.8126], ["Zr", 0.5051, 0.8079, 0.699], ["O", 0.0103, 0.8458, 0.7264], ["O", 0.0085, 0.5083, 0.8742], ["O", 0.2004, 0.8741, 0.9585], ["O", 0.661, 0.6678, 0.9081], ["Zr", 0.1771, 0.462, 0.8658], ["Hf", 0.3697, 0.328, 0.6993], ["O", 0.5098, 0.0035, 0.9585], ["O", 0.3296, 0.6774, 0.6719], ["O", 0.2886, 0.9344, 0.7929]]}, "structure_after_r2scan": {"lattice_angstrom": [[9.567, 5.524, 0.0], [-9.567, 5.524, 0.0], [0.0, 0.0, 44.436]], "sites_fractional": [["Ga", 0.9985, 0.4966, 0.6298], ["Ga", 0.1677, 0.8306, 0.6323], ["Ga", 0.0012, 0.9956, 0.6322], ["Ga", 0.1693, 0.3309, 0.6334], ["Ga", 0.3329, 0.6634, 0.6306], ["Ga", 0.3347, 0.1632, 0.6322], ["Ga", 0.4984, 0.4972, 0.6308], ["Ga", 0.6679, 0.8284, 0.6315], ["Ga", 0.5017, 0.995, 0.6308], ["Ga", 0.6662, 0.3296, 0.6298], ["Ga", 0.8317, 0.6601, 0.6315], ["Ga", 0.8373, 0.1641, 0.6304], ["N", 0.1673, 0.666, 0.6166], ["N", 0.3349, 0.9966, 0.6177], ["N", 0.1668, 0.1625, 0.6178], ["N", 0.3307, 0.4967, 0.6168], ["N", 0.502, 0.8289, 0.6168], ["N", 0.4992, 0.329, 0.6168], ["N", 0.6668, 0.663, 0.6168], ["N", 0.835, 0.9959, 0.6175], ["N", 0.6692, 0.163, 0.6167], ["N", 0.8317, 0.4962, 0.616], ["N", 0.0002, 0.8293, 0.6179], ["N", 0.0031, 0.3307, 0.6172], ["Ga", 0.1671, 0.6672, 0.573], ["Ga", 0.3334, 0.9997, 0.5734], ["Ga", 0.1667, 0.1664, 0.5736], ["Ga", 0.3324, 0.4993, 0.5731], ["Ga", 0.5004, 0.8326, 0.573], ["Ga", 0.4995, 0.3326, 0.573], ["Ga", 0.6666, 0.6662, 0.5731], ["Ga", 0.8337, 0.9992, 0.5732], ["Ga", 0.6671, 0.1662, 0.5728], ["Ga", 0.8331, 0.4999, 0.5726], ["Ga", 0.0001, 0.8329, 0.5735], ["Ga", 0.0012, 0.3332, 0.5732], ["N", 0.0, 0.5, 0.5586], ["N", 0.1667, 0.8333, 0.5586], ["N", 0.0, 0.0, 0.5586], ["N", 0.1667, 0.3333, 0.5586], ["N", 0.3333, 0.6667, 0.5586], ["N", 0.3333, 0.1667, 0.5586], ["N", 0.5, 0.5, 0.5586], ["N", 0.6667, 0.8333, 0.5586], ["N", 0.5, 0.0, 0.5586], ["N", 0.6667, 0.3333, 0.5586], ["N", 0.8333, 0.6667, 0.5586], ["N", 0.8333, 0.1667, 0.5586], ["Ga", 0.0, 0.5, 0.5145], ["Ga", 0.1667, 0.8333, 0.5145], ["Ga", 0.0, 0.0, 0.5145], ["Ga", 0.1667, 0.3333, 0.5145], ["Ga", 0.3333, 0.6667, 0.5145], ["Ga", 0.3333, 0.1667, 0.5145], ["Ga", 0.5, 0.5, 0.5145], ["Ga", 0.6667, 0.8333, 0.5145], ["Ga", 0.5, 0.0, 0.5145], ["Ga", 0.6667, 0.3333, 0.5145], ["Ga", 0.8333, 0.6667, 0.5145], ["Ga", 0.8333, 0.1667, 0.5145], ["N", 0.1667, 0.6667, 0.5001], ["N", 0.3333, 1.0, 0.5001], ["N", 0.1667, 0.1667, 0.5001], ["N", 0.3333, 0.5, 0.5001], ["N", 0.5, 0.8333, 0.5001], ["N", 0.5, 0.3333, 0.5001], ["N", 0.6667, 0.6667, 0.5001], ["N", 0.8333, 1.0, 0.5001], ["N", 0.6667, 0.1667, 0.5001], ["N", 0.8333, 0.5, 0.5001], ["N", 0.0, 0.8333, 0.5001], ["N", 1.0, 0.3333, 0.5001], ["Ga", 0.1667, 0.6667, 0.4561], ["Ga", 0.3333, 1.0, 0.4561], ["Ga", 0.1667, 0.1667, 0.4561], ["Ga", 0.3333, 0.5, 0.4561], ["Ga", 0.5, 0.8333, 0.4561], ["Ga", 0.5, 0.3333, 0.4561], ["Ga", 0.6667, 0.6667, 0.4561], ["Ga", 0.8333, 1.0, 0.4561], ["Ga", 0.6667, 0.1667, 0.4561], ["Ga", 0.8333, 0.5, 0.4561], ["Ga", 0.0, 0.8333, 0.4561], ["Ga", 1.0, 0.3333, 0.4561], ["N", 0.0, 0.5, 0.4417], ["N", 0.1667, 0.8333, 0.4417], ["N", 0.0, 0.0, 0.4417], ["N", 0.1667, 0.3333, 0.4417], ["N", 0.3333, 0.6667, 0.4417], ["N", 0.3333, 0.1667, 0.4417], ["N", 0.5, 0.5, 0.4417], ["N", 0.6667, 0.8333, 0.4417], ["N", 0.5, 0.0, 0.4417], ["N", 0.6667, 0.3333, 0.4417], ["N", 0.8333, 0.6667, 0.4417], ["N", 0.8333, 0.1667, 0.4417], ["Ga", 0.0, 0.5, 0.3976], ["Ga", 0.1667, 0.8333, 0.3976], ["Ga", 0.0, 0.0, 0.3976], ["Ga", 0.1667, 0.3333, 0.3976], ["Ga", 0.3333, 0.6667, 0.3976], ["Ga", 0.3333, 0.1667, 0.3976], ["Ga", 0.5, 0.5, 0.3976], ["Ga", 0.6667, 0.8333, 0.3976], ["Ga", 0.5, 0.0, 0.3976], ["Ga", 0.6667, 0.3333, 0.3976], ["Ga", 0.8333, 0.6667, 0.3976], ["Ga", 0.8333, 0.1667, 0.3976], ["N", 0.1667, 0.6667, 0.3832], ["N", 0.3333, 1.0, 0.3832], ["N", 0.1667, 0.1667, 0.3832], ["N", 0.3333, 0.5, 0.3832], ["N", 0.5, 0.8333, 0.3832], ["N", 0.5, 0.3333, 0.3832], ["N", 0.6667, 0.6667, 0.3832], ["N", 0.8333, 1.0, 0.3832], ["N", 0.6667, 0.1667, 0.3832], ["N", 0.8333, 0.5, 0.3832], ["N", 0.0, 0.8333, 0.3832], ["N", 1.0, 0.3333, 0.3832], ["H", 0.3333, 1.0, 0.3603], ["H", 0.1667, 0.1667, 0.3603], ["H", 0.3333, 0.5, 0.3603], ["H", 0.5, 0.8333, 0.3603], ["H", 0.6667, 0.6667, 0.3603], ["H", 0.6667, 0.1667, 0.3603], ["H", 0.8333, 0.5, 0.3603], ["H", 0.0, 0.8333, 0.3603], ["H", 1.0, 0.3333, 0.3603], ["Ga", 0.9994, 0.506, 0.9994], ["Ga", 0.1706, 0.8405, 0.0006], ["Ga", 0.9995, 0.0005, 0.9992], ["Ga", 0.1638, 0.3355, 0.9997], ["Ga", 0.3319, 0.6721, 0.9979], ["Ga", 0.3293, 0.1698, 0.9979], ["Ga", 0.4973, 0.501, 0.9991], ["Ga", 0.6657, 0.8396, 0.0008], ["Ga", 0.4993, 0.0047, 0.001], ["Ga", 0.6667, 0.3368, 0.9999], ["Ga", 0.8312, 0.6691, 0.9999], ["Ga", 0.8373, 0.1704, 0.0045], ["N", 0.1666, 0.6714, 0.014], ["N", 0.3359, 0.0088, 0.0149], ["N", 0.163, 0.1686, 0.0141], ["N", 0.3318, 0.5043, 0.013], ["N", 0.4986, 0.8365, 0.0145], ["N", 0.497, 0.3342, 0.0139], ["N", 0.6633, 0.6697, 0.0138], ["N", 0.8355, 0.0011, 0.0155], ["N", 0.6678, 0.1705, 0.0148], ["N", 0.8332, 0.5046, 0.0145], ["N", 0.9997, 0.834, 0.0141], ["N", 0.0025, 0.3409, 0.0154], ["Ga", 0.1668, 0.6672, 0.0579], ["Ga", 0.3339, 0.0019, 0.0584], ["Ga", 0.1662, 0.1668, 0.0579], ["Ga", 0.3333, 0.501, 0.0575], ["Ga", 0.4994, 0.8333, 0.0582], ["Ga", 0.499, 0.3329, 0.0578], ["Ga", 0.6659, 0.6667, 0.058], ["Ga", 0.8341, 0.9994, 0.059], ["Ga", 0.6661, 0.1673, 0.0587], ["Ga", 0.8337, 0.5008, 0.0582], ["Ga", 0.9999, 0.8332, 0.0581], ["Ga", 0.0016, 0.3354, 0.0589], ["N", 0.0, 0.5, 0.0729], ["N", 0.1667, 0.8333, 0.0729], ["N", 0.0, 0.0, 0.0729], ["N", 0.1667, 0.3333, 0.0729], ["N", 0.3333, 0.6667, 0.0729], ["N", 0.3333, 0.1667, 0.0729], ["N", 0.5, 0.5, 0.0729], ["N", 0.6667, 0.8333, 0.0729], ["N", 0.5, 0.0, 0.0729], ["N", 0.6667, 0.3333, 0.0729], ["N", 0.8333, 0.6667, 0.0729], ["N", 0.8333, 0.1667, 0.0729], ["Ga", 0.0, 0.5, 0.1169], ["Ga", 0.1667, 0.8333, 0.1169], ["Ga", 0.0, 0.0, 0.1169], ["Ga", 0.1667, 0.3333, 0.1169], ["Ga", 0.3333, 0.6667, 0.1169], ["Ga", 0.3333, 0.1667, 0.1169], ["Ga", 0.5, 0.5, 0.1169], ["Ga", 0.6667, 0.8333, 0.1169], ["Ga", 0.5, 0.0, 0.1169], ["Ga", 0.6667, 0.3333, 0.1169], ["Ga", 0.8333, 0.6667, 0.1169], ["Ga", 0.8333, 0.1667, 0.1169], ["N", 0.1667, 0.6667, 0.1313], ["N", 0.3333, 1.0, 0.1313], ["N", 0.1667, 0.1667, 0.1313], ["N", 0.3333, 0.5, 0.1313], ["N", 0.5, 0.8333, 0.1313], ["N", 0.5, 0.3333, 0.1313], ["N", 0.6667, 0.6667, 0.1313], ["N", 0.8333, 1.0, 0.1313], ["N", 0.6667, 0.1667, 0.1313], ["N", 0.8333, 0.5, 0.1313], ["N", 0.0, 0.8333, 0.1313], ["N", 1.0, 0.3333, 0.1313], ["Ga", 0.1667, 0.6667, 0.1753], ["Ga", 0.3333, 1.0, 0.1753], ["Ga", 0.1667, 0.1667, 0.1753], ["Ga", 0.3333, 0.5, 0.1753], ["Ga", 0.5, 0.8333, 0.1753], ["Ga", 0.5, 0.3333, 0.1753], ["Ga", 0.6667, 0.6667, 0.1753], ["Ga", 0.8333, 1.0, 0.1753], ["Ga", 0.6667, 0.1667, 0.1753], ["Ga", 0.8333, 0.5, 0.1753], ["Ga", 0.0, 0.8333, 0.1753], ["Ga", 1.0, 0.3333, 0.1753], ["N", 0.0, 0.5, 0.1897], ["N", 0.1667, 0.8333, 0.1897], ["N", 0.0, 0.0, 0.1897], ["N", 0.1667, 0.3333, 0.1897], ["N", 0.3333, 0.6667, 0.1897], ["N", 0.3333, 0.1667, 0.1897], ["N", 0.5, 0.5, 0.1897], ["N", 0.6667, 0.8333, 0.1897], ["N", 0.5, 0.0, 0.1897], ["N", 0.6667, 0.3333, 0.1897], ["N", 0.8333, 0.6667, 0.1897], ["N", 0.8333, 0.1667, 0.1897], ["Ga", 0.0, 0.5, 0.2338], ["Ga", 0.1667, 0.8333, 0.2338], ["Ga", 0.0, 0.0, 0.2338], ["Ga", 0.1667, 0.3333, 0.2338], ["Ga", 0.3333, 0.6667, 0.2338], ["Ga", 0.3333, 0.1667, 0.2338], ["Ga", 0.5, 0.5, 0.2338], ["Ga", 0.6667, 0.8333, 0.2338], ["Ga", 0.5, 0.0, 0.2338], ["Ga", 0.6667, 0.3333, 0.2338], ["Ga", 0.8333, 0.6667, 0.2338], ["Ga", 0.8333, 0.1667, 0.2338], ["N", 0.1667, 0.6667, 0.2482], ["N", 0.3333, 1.0, 0.2482], ["N", 0.1667, 0.1667, 0.2482], ["N", 0.3333, 0.5, 0.2482], ["N", 0.5, 0.8333, 0.2482], ["N", 0.5, 0.3333, 0.2482], ["N", 0.6667, 0.6667, 0.2482], ["N", 0.8333, 1.0, 0.2482], ["N", 0.6667, 0.1667, 0.2482], ["N", 0.8333, 0.5, 0.2482], ["N", 0.0, 0.8333, 0.2482], ["N", 1.0, 0.3333, 0.2482], ["H", 0.3333, 1.0, 0.2712], ["H", 0.1667, 0.1667, 0.2712], ["H", 0.3333, 0.5, 0.2712], ["H", 0.5, 0.8333, 0.2712], ["H", 0.6667, 0.6667, 0.2712], ["H", 0.6667, 0.1667, 0.2712], ["H", 0.8333, 0.5, 0.2712], ["H", 0.0, 0.8333, 0.2712], ["H", 1.0, 0.3333, 0.2712], ["O", 0.1466, 0.5035, 0.7239], ["O", 0.7757, 0.3745, 0.8329], ["Hf", 0.929, 0.7009, 0.7628], ["O", 0.485, 0.5645, 0.8426], ["Zr", 0.3376, 0.8481, 0.9313], ["O", 0.1707, 0.8326, 0.6749], ["O", 0.6746, 0.3574, 0.9594], ["Hf", 0.4949, 0.7262, 0.8174], ["O", 0.675, 0.3179, 0.6715], ["O", 0.2222, 0.3393, 0.8402], ["Zr", 0.9833, 0.0853, 0.8814], ["O", 0.7868, 0.3232, 0.7226], ["O", 0.4713, 0.8814, 0.8366], ["O", 0.3746, 0.7559, 0.7823], ["Zr", 0.7745, 0.0648, 0.7645], ["O", 0.9719, 0.5958, 0.7241], ["O", 0.8608, 0.2701, 0.7842], ["O", 0.3663, 0.4355, 0.7367], ["O", 0.1524, 0.3381, 0.9573], ["Hf", 0.5733, 0.5288, 0.7565], ["Hf", 0.1889, 0.9916, 0.704], ["O", 0.129, 0.8089, 0.843], ["O", 0.2886, 0.1726, 0.9573], ["O", 0.8242, 0.1101, 0.8558], ["Zr", 0.3188, 0.5817, 0.7521], ["O", 0.8013, 0.9897, 0.9071], ["Hf", 0.4662, 0.1995, 0.8784], ["O", 0.7988, 0.6687, 0.9583], ["O", 0.924, 0.0684, 0.7915], ["Zr", 0.0118, 0.1647, 0.7028], ["O", 0.7489, 0.6827, 0.7844], ["O", 0.9767, 0.8906, 0.9015], ["O", 0.6736, 0.8168, 0.8473], ["O", 0.3418, 0.157, 0.8427], ["Hf", 0.408, 0.3681, 0.8226], ["O", 0.787, 0.5405, 0.8947], ["Hf", 0.6617, 0.6027, 0.8666], ["O", 0.8441, 0.7149, 0.8469], ["O", 0.1772, 0.1586, 0.7195], ["Zr", 0.6942, 0.3131, 0.7943], ["O", 0.4732, 0.4784, 0.6708], ["O", 0.3311, 0.7699, 0.7265], ["O", 0.3513, 0.0454, 0.9077], ["Hf", 0.6221, 0.9672, 0.8657], ["O", 0.992, 0.9672, 0.9578], ["Hf", 0.1643, 0.9969, 0.9292], ["O", 0.5564, 0.3912, 0.8528], ["Zr", 0.1787, 0.0234, 0.8153], ["O", 0.6119, 0.1517, 0.8675], ["Zr", 0.9952, 0.6953, 0.8783], ["O", 0.8455, 0.1618, 0.6731], ["Hf", 0.9719, 0.4275, 0.7526], ["O", 0.5394, 0.3733, 0.7876], ["O", 0.6067, 0.0013, 0.727], ["O", 0.0088, 0.868, 0.7915], ["Zr", 0.8464, 0.3058, 0.8666], ["O", 0.071, 0.6438, 0.7806], ["O", 0.3308, 0.7058, 0.9575], ["Hf", 0.9805, 0.3372, 0.9368], ["O", 0.0164, 0.0178, 0.8414], ["O", 0.3277, 0.1537, 0.674], ["Hf", 0.6883, 0.1617, 0.6943], ["O", 0.5652, 0.3932, 0.7208], ["O", 0.5302, 0.9936, 0.6718], ["O", 0.8545, 0.174, 0.9629], ["O", 0.7862, 0.2396, 0.9136], ["O", 0.8166, 0.6474, 0.6729], ["Hf", 0.3148, 0.3483, 0.9303], ["Hf", 0.1465, 0.6484, 0.6962], ["O", 0.0087, 0.3517, 0.8367], ["O", 0.1503, 0.7859, 0.9079], ["O", 0.4864, 0.4808, 0.9574], ["O", 0.8116, 0.4784, 0.7682], ["O", 0.4422, 0.5548, 0.7871], ["O", 0.5259, 0.9129, 0.9059], ["O", 0.295, 0.4781, 0.902], ["Hf", 0.7678, 0.4841, 0.7036], ["O", 0.6687, 0.877, 0.7902], ["Hf", 0.2148, 0.7445, 0.8125], ["O", 0.1436, 0.433, 0.7777], ["Hf", 0.6614, 0.4893, 0.9336], ["O", 0.6706, 0.8195, 0.6737], ["O", 0.9933, 0.9815, 0.6752], ["Hf", 0.6841, 0.0484, 0.9361], ["O", 0.6905, 0.882, 0.9594], ["O", 0.3404, 0.0231, 0.7309], ["O", 0.023, 0.289, 0.8933], ["O", 0.9978, 0.5117, 0.6704], ["Hf", 0.0705, 0.2681, 0.8051], ["Hf", 0.8112, 0.8329, 0.9328], ["O", 0.8376, 0.9735, 0.7258], ["O", 0.4862, 0.3483, 0.909], ["Zr", 0.8289, 0.817, 0.7021], ["Zr", 0.4221, 0.9483, 0.7594], ["O", 0.2763, 0.6262, 0.835], ["O", 0.5995, 0.1022, 0.7788], ["O", 0.5293, 0.6954, 0.7308], ["O", 0.1723, 0.165, 0.9048], ["O", 0.2233, 0.2044, 0.796], ["O", 0.7579, 0.6425, 0.7294], ["O", 0.9467, 0.2316, 0.7364], ["O", 0.9966, 0.4942, 0.9582], ["O", 0.1687, 0.3094, 0.6748], ["Zr", 0.8336, 0.861, 0.8125], ["Zr", 0.5058, 0.8118, 0.6994], ["O", 0.0126, 0.8513, 0.7266], ["O", 0.0203, 0.522, 0.8774], ["O", 0.2109, 0.8877, 0.9606], ["O", 0.66, 0.6726, 0.9082], ["Zr", 0.183, 0.4697, 0.8663], ["Hf", 0.3702, 0.3341, 0.6998], ["O", 0.5115, 0.009, 0.9591], ["O", 0.3306, 0.6813, 0.6723], ["O", 0.2931, 0.9419, 0.7936]]}, "definitions": "The barrier for holes is the channel's valence edge less the insulator's, and that for electrons is the insulator's conduction edge less the channel's. By our own rule, the glass's valence edge passes over one filled level for every 20 anions, which in oxides usually puts it 0.2 to 0.7 eV under the highest, and with nitrogen can put it further. Its conduction edge passes over up to as many empty levels that are spread over fewer than ten atoms.", "run_times": ["r²SCAN and HSE06 on the channel's crystal (4 atoms): 11 s on 16 vCPUs (Intel Xeon).", "melt, quench and vibrations of the glass with PET-MAD, 6 runs (99 atoms): 1,323 to 3,395 s each on 4 vCPUs (AMD EPYC, Intel Xeon).", "r²SCAN relaxation of the glass in the DFT code, 6 runs (99 atoms): 97 to 280 s each on 16 vCPUs (AMD EPYC, Intel Xeon).", "levels of the glass in the DFT code, once with HSE06 and twice with dielectric-dependent PBE0, 6 runs (99 atoms): 339 to 911 s each on 16 vCPUs (AMD EPYC, Intel Xeon).", "melt and quench of the insulator on the channel with PET-MAD, 10 runs (282 atoms): 814 to 1,412 s each on 16 vCPUs (AMD EPYC, Intel Xeon).", "r²SCAN relaxation of the stack in the DFT code, 10 runs (372 atoms): 387 to 1,200 s each on 16 vCPUs (AMD EPYC, Intel Xeon)."]}